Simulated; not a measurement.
{"formula": "Li3Cr2PuS6", "space_group": "C2/m", "property": "relaxed structure and formation energy", "method": {"name": "r²SCAN", "program": "dft", "known_error": "On compounds of Pa to Cm in our tests, with or without rVV10, it missed over 50 measured formation enthalpies by 0.07 to 0.08 eV per atom and 147 volumes by 2.2% on average."}, "notes": ["A learned potential took the relaxation's first steps, and DFT finished it. No distortion of lower symmetry was looked for, except any that an order of spins or orbitals brings, so the crystal may be unstable against one.", "The values with spin–orbit coupling rest on a further run, with no atom moved and the spins started along c. All the others leave it out. With Pa to Cm we haven't tested the coupling's effect on the formation energy against measurement, and it can differ much between functionals and between programs.", "The hull is built from a list of measured and predicted phases of these elements, in the same method. Most of those were relaxed by a learned potential and then loosely by DFT, which in a few left the potential's cell as it was.", "In our tests the cohesive energies of 22 transition metals missed by 0.4 eV per atom on average, and a compound carries its elements' errors in proportion.", "In our tests the cohesive energies of Th to Cm missed by up to 1 eV per atom.", "The density takes Pu's mass number as 244.", "A label such as Li1 counts that element's sites, in the structure's order.", "Our list of phases has no other structure of this formula, so none was compared.", "A partly filled 5f shell has several states in r²SCAN, and a calculation can end in one that is up to 0.1 eV per atom above the lowest, with another gap and another ranking of the magnetic orders.", "The moments on plutonium are the spins alone, without the orbital moment, which opposes the spin and is usually as large or larger. The real moments on plutonium, and their order, may be quite different, or they may vanish. With five 5f electrons plutonium's real moment is about 1 μB at most, and with six it is zero, so a larger spin here doesn't mean a larger real moment.", "Plutonium has no stable isotope, so this crystal is radioactive.", "Its two gaps alone don't show whether spin–orbit coupling has inverted the bands.", "With spin–orbit coupling a gap in r²SCAN is usually too narrow, unless the bands are inverted, so it needn't be nearer the real one than the gap without.", "r²SCAN can choose the wrong magnetic order, or give one to a crystal that really has none."], "caution": "Some of these results are doubtful; see the notes after them.", "structure": {"cell": {"a": 6.301, "b": 10.948, "c": 6.467, "beta": 109.1}, "sites": [["Li", "2a", 0, 0, 0], ["Li", "4g", 0, 0.3329, 0], ["Cr", "4h", 0, 0.1669, 0.5], ["Pu", "2d", 0, 0.5, 0.5], ["S", "4i", 0.213, 0, 0.7385], ["S", "8j", 0.2394, 0.1834, 0.2673]], "relaxed_in": "r²SCAN", "before_relaxation": {"source": "a calculated one from the Alexandria database", "space_group": "C2/m", "cell": {"a": 6.285, "b": 10.886, "c": 6.451, "beta": 108.98}, "sites": [["Li", "2a", 0, 0, 0], ["Li", "4g", 0, 0.3356, 0], ["Cr", "4h", 0, 0.1671, 0.5], ["Pu", "2d", 0, 0.5, 0.5], ["S", "4i", 0.2155, 0, 0.7361], ["S", "8j", 0.2406, 0.1818, 0.2669]]}}, "values": {"formation_energy_eV_per_atom": -1.464, "energy_above_hull_meV_per_atom": 42, "cohesive_energy_eV_per_atom": 4.19, "band_gap_eV": 0.34, "gap_is_direct": false, "least_direct_gap_eV": 0.48, "density_g_per_cm3": 4.42, "volume_Å3_per_atom": 17.57, "magnetic_order": "ferromagnetic", "kind_of_order_is_decided_in_this_method": false, "net_moment_μB_per_formula_unit": 11.0, "formation_energy_with_spin_orbit_eV_per_atom": -1.458, "band_gap_with_spin_orbit_eV": 0.17, "dimensions_of_bonding": 3, "is_polar": false, "nearest_neighbours_Å": {"Cr–S": 2.46, "Li–S": 2.48, "Pu–S": 2.72}, "neighbours": {"Li1": "6 S (2 at 2.48 and 4 at 2.75 Å) [LiS₆ octahedron, uneven bonds, angles 83 to 97°]", "Li2": "6 S (2 at 2.50, 2 at 2.73 and 2 at 2.75 Å) [LiS₆ octahedron, uneven bonds, angles 83 to 98°]", "Cr": "6 S (4 at 2.46 and 2 at 2.48 Å) [CrS₆ octahedron, angles 85 to 97°]", "Pu": "6 S (4 at 2.72 and 2 at 2.73 Å) [PuS₆ octahedron, angles 85 to 95°]", "S1": "3 Li (1 at 2.48 and 2 at 2.73 Å), 2 Cr at 2.48 Å and 1 Pu at 2.73 Å", "S2": "2 Cr at 2.46 Å, 3 Li (1 at 2.50 and 2 at 2.75 Å) and 1 Pu at 2.72 Å"}, "shortest_distances_of_other_pairs_Å": {"Li–Li": 3.64, "Cr–Cr": 3.64, "Cr–Pu": 3.64, "Li–Cr": 3.7, "Li–Pu": 3.7}, "lowest_mixture_of_other_formulas": [{"formula": "LiCrS2", "space_group": "P-3m1", "share_of_atoms": 0.667, "formation_energy_eV_per_atom": -1.299, "structure_is_from": "the Materials Project"}, {"formula": "Pu2S3", "space_group": "Pnma", "share_of_atoms": 0.208, "formation_energy_eV_per_atom": -2.167, "structure_is_by_analogy": true}, {"formula": "Li2S", "space_group": "Fm-3m", "share_of_atoms": 0.125, "formation_energy_eV_per_atom": -1.511, "structure_is_from": "the Materials Project"}], "energy_above_that_mixture_meV_per_atom": 42}, "notes_on_the_results": {"notes": ["Through its 6 S, each Li shares edges with 6 Li, 4 Cr and 2 Pu, and corners with 4 Cr and 2 Pu. Through its 6 S, Cr shares edges with 6 Li, 3 Cr and 3 Pu, and corners with 6 Li. Through its 6 S, Pu shares edges with 6 Li and 6 Cr, and corners with 6 Li.", "The formation energy is relative to bcc Li, antiferromagnetic bcc Cr, distorted δ-Pu (not its usual form, antiferromagnetic in r²SCAN, unlike the real metal) and orthorhombic S₈.", "The magnetic order is undecided, since the lowest states are too close to rank with confidence.", "The gap depends on the order: in r²SCAN and on the same k-points, another state, with opposed spins and no net moment, has a gap that is 0.19 eV wider.", "The band gap is indirect, from Γ to the zone-boundary point k = (0.5, 0.5, 0). Both edges of the gap belong to the majority spin. The least direct gap within one spin lies at a point near k = (0.03, 0.28, 0.06). r²SCAN puts the filled 5f levels of plutonium too high and the empty ones too low, so the real gap may be much wider than r²SCAN's. Here k is in the reciprocal axes of the conventional cell."]}, "run_times": {"relaxation_and_ground_state": ["The learned potential PET-OMat, first guess at the structure, which DFT may not use (12 atoms): 7 s on 4 vCPUs (Intel Xeon).", "r²SCAN single point, 7 runs (12 atoms, spin-polarised): from 59 s (96 k-points, light settings) to 2.9 min (100 k-points, light settings) on 4 vCPUs (Intel Xeon), summing to 9.6 min.", "r²SCAN single point, 16 runs (spin-polarised): from 13 s (12 atoms, 128 k-points, light settings) to 2.4 min (24 atoms, 48 k-points, light settings) on 16 vCPUs (Intel Xeon), summing to 20 min.", "r²SCAN relaxation (12 atoms, 100 k-points, spin-polarised, 7 steps): 97 s on 16 vCPUs (Intel Xeon).", "r²SCAN single point with band energies, 3 runs (12 atoms, 192 k-points, spin-polarised): from 72 s (bands at 193 k-points) to 80 s (bands at 58 k-points) on 16 vCPUs (Intel Xeon), summing to 3.8 min.", "r²SCAN single point with band energies (12 atoms, 4×4×4 k-mesh, bands at 16 k-points, spin-polarised): 45 s on 4 vCPUs (AMD EPYC).", "r²SCAN+SOC single point with band energies, 2 runs (12 atoms, 4×4×4 k-mesh): 2.0 min (bands at 16 k-points) and 4.8 min (with a search for the band edges over many further k-points) on 16 vCPUs (Intel Xeon).", "Together these used 9.3 vCPU-hours."]}}